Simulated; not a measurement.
{"formula": "FeCo3Ga2", "space_group": "P4/mmm", "property": "relaxed structure and formation energy", "method": {"name": "r²SCAN", "program": "dft", "known_error": "On magnetic metals in our tests, it missed measured formation enthalpies by 0.08 eV per atom and volumes by 2% on average. Its competing phases and elements may have used one too. Put on one zero, their energies agreed within 0.13 meV per atom in nine of ten, but about one magnetic run in fifty ended in another state."}, "notes": ["A learned potential took the relaxation's first steps, and DFT finished it. No distortion of lower symmetry was looked for, except any that an order of spins or orbitals brings, so the crystal may be unstable against one.", "The hull is built from a list of measured and predicted phases of these elements, in the same method. Most of those were relaxed by a learned potential and then loosely by DFT, which in a few left the potential's cell as it was.", "In our tests the cohesive energies of 22 transition metals missed by 0.4 eV per atom on average, and a compound carries its elements' errors in proportion.", "The states at the Fermi level are averaged over about 0.1 eV.", "A label such as Co1 counts that element's sites, in the structure's order.", "The formation energy is relative to ferromagnetic bcc Fe, ferromagnetic fcc Co (lower in r²SCAN than its usual form) and α-Ga.", "r²SCAN puts the magnetic metals Cr, Fe and Co too low in energy beside many of their compounds, so one that has been made can seem unstable, most of all where that element is among its competing phases. In our tests, the formation energies of CoSb, Co₂P, Zr₂Co, HfCo₂, FeGe, FeSi and Cr₃Si lay about 0.1 to 0.2 eV per atom above measured ones, but those of Pt's alloys with Cr or Fe (CrPt₃, FePt, FePt₃ and Fe₃Pt) lay about as far below.", "r²SCAN can give a metal moments that are too large, or that the real one lacks, and can choose the wrong order."], "values": {"formation_energy_eV_per_atom": -0.206, "energy_above_hull_meV_per_atom": 25, "cohesive_energy_eV_per_atom": 4.29, "band_gap_eV": 0.0, "states_at_fermi_level_per_eV_per_atom": 0.34, "unenhanced_sommerfeld_coefficient_mJ_per_K2_per_mol_of_atoms": 0.79, "density_g_per_cm3": 8.85, "volume_Å3_per_atom": 11.63, "magnetic_order": "ferrimagnetic", "kind_of_order_is_decided_in_this_method": true, "net_moment_μB_per_formula_unit": 5.15, "dimensions_of_bonding": 3, "is_polar": false, "nearest_neighbours_Å": {"Fe–Co": 2.45, "Co–Ga": 2.48}, "neighbours": {"Fe": "8 Co at 2.45 Å, 2 Ga at 2.81 Å and 4 Fe at 2.87 Å", "Co1": "8 Ga at 2.48 Å and 6 Co (2 at 2.86 and 4 at 2.87 Å)", "Co2": "4 Fe at 2.45 Å, 4 Ga at 2.49 Å and 6 Co (1 at 2.73, 1 at 2.86 and 4 at 2.87 Å)", "Ga": "8 Co (4 at 2.48 and 4 at 2.49 Å), 1 Fe at 2.81 Å and 5 Ga (1 at 2.84 and 4 at 2.87 Å)"}, "lowest_mixture_of_other_formulas": [{"formula": "Co2FeGa", "space_group": "Fm-3m", "share_of_atoms": 0.667, "formation_energy_eV_per_atom": -0.252, "structure_is_from": "the Materials Project"}, {"formula": "CoGa", "space_group": "Pm-3m", "share_of_atoms": 0.333, "formation_energy_eV_per_atom": -0.189, "structure_is_from": "the Materials Project"}], "energy_above_that_mixture_meV_per_atom": 25}, "structure": {"cell": {"a": 2.873, "c": 8.456}, "sites": [["Fe", "1a", 0, 0, 0], ["Co", "1d", 0.5, 0.5, 0.5], ["Co", "2h", 0.5, 0.5, 0.1613], ["Ga", "2g", 0, 0, 0.3319]], "relaxed_in": "r²SCAN", "before_relaxation": {"source": "a calculated one from the Alexandria database", "space_group": "P4/mmm", "cell": {"a": 2.878, "c": 8.574}, "sites": [["Fe", "1a", 0, 0, 0], ["Co", "1d", 0.5, 0.5, 0.5], ["Co", "2h", 0.5, 0.5, 0.1597], ["Ga", "2g", 0, 0, 0.3301]]}}, "notes_on_the_results": {"notes": ["Another structure of this formula, one built by analogy with a form of TiCo₃Ga₂, in space group P-3m1, lies 18 meV per atom below the crystal. That structure has a formation energy of −0.224 eV per atom and 11.6 Å³ per atom, and is listed with 12 atoms in its primitive cell. On its own mesh of k-points, that structure's gap is zero in r²SCAN.", "The relaxed crystal is itself among the listed phases, one from Alexandria."]}, "run_times": {"relaxation_and_ground_state": ["The learned potential PET-OMat, first guess at the structure, which DFT may not use (6 atoms): 8 s on 4 vCPUs (AMD EPYC).", "r²SCAN single point, 5 runs (spin-polarised): from 55 s (6 atoms, 128 k-points) to 3.6 min (6 atoms, 588 k-points, light settings) on 4 vCPUs (Intel Xeon), summing to 8.7 min.", "r²SCAN relaxation, 6 runs (spin-polarised): from 15 s (6 atoms, 486 k-points, 7 steps) to 79 s (12 atoms, 294 k-points, 7 steps) on 4 vCPUs, summing to 4.1 min.", "r²SCAN single point, 16 runs: from 6 s (6 atoms, 600 k-points, spin-polarised, light settings) to 81 s (12 atoms, 300 k-points, spin-polarised, light settings) on 4 vCPUs, summing to 6.6 min.", "r²SCAN single point (12 atoms, 400 k-points, spin-polarised, light settings): 11 s on 16 vCPUs (AMD EPYC).", "r²SCAN single point with band energies (6 atoms, 1,152 k-points, bands at 288 k-points, spin-polarised): 15 s on 4 vCPUs (AMD EPYC 9R45).", "Together these used 82 vCPU-minutes."]}}